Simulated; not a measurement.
{"series": "Loss of a proton from Ce(III) with n × malonate, at a net charge of +3 − 2n", "what_changes": "the number of ligands, n", "about": "These values are gathered from the members' own records, and the series may have further members that aren't given here. A pair of members is compared in the methods that have both. The methods disagree on it if two put it in opposite orders, each by more than any stated margin, and it's otherwise too close to tell if one is within that margin. Signs are counted likewise. A percentage is null where the mean size is within the margin. Agreement between methods doesn't show that they're right.", "quantities": [{"quantity": "pKa, with 12 outer waters", "methods_and_checks": ["Single points in def2-TZVPD and SMD water, with any CCSD(T) in a local approximation (DLPNO) and near its basis limit, on B3LYP-D4's structures and vibrations of the lowest forms that a learned potential proposed, at 25 °C. Any CCSD(T) has ωB97M-V's outer waters. All methods share their arrangements, which scatter by about 6 kJ/mol a solute, so small differences between members may be chance. Against 183 pKa values of complexes and oxoacids that were measured, or follow from measured constants, ωB97M-V's values with 12 outer waters were 1.6 powers of ten off on average (26% of their mean size), with a mean error of −0.3. The other methods' average misses were: PBE0-D3(BJ) 2.2, r²SCAN-D4 2.6, CCSD(T) 2.1 (on 81). Between like-charged cases that differ only in the ion or the ligand, the 1548 changes were off by 55% of their measured mean size, and 90% of the 1221 of a power of ten or more had the right sign. Within one oxidation state, the 563 changes were off by 80% of their measured mean size, and 85% of the 362 of a power of ten or more had the right sign. The check of ωB97M-V, whose marks were 2 powers of ten, 50% and 85%, was missed. "], "members": [{"member": "n = 1", "note": "[Ce(C₃H₂O₄)(H₂O)₈]⁺ ⇌ [Ce(C₃H₂O₄)(OH)(H₂O)₆] + H₂O + H⁺.", "ωB97M-V": 5.1, "PBE0-D3(BJ)": 1.7, "r²SCAN-D4": 2.1}, {"member": "n = 2", "note": "[Ce(C₃H₂O₄)₂(H₂O)₄]⁻ ⇌ [Ce(C₃H₂O₄)₂(OH)(H₂O)₂]²⁻ + H₂O + H⁺.", "ωB97M-V": 13.6, "PBE0-D3(BJ)": 10.4, "r²SCAN-D4": 10.5}], "agreement": {"margin": 0.5, "all methods": {"on_each_member's_sign": {"agree": 2, "disagree": 0}, "on_each_pair's_order": {"agree": 1, "disagree": 0}}, "PBE0-D3(BJ) against ωB97M-V": {"on_each_member's_sign": {"agree": 2, "disagree": 0}, "on_each_pair's_order": {"agree": 1, "disagree": 0}, "mean_difference": -3.3, "mean_absolute_difference_as_percent_of_the_mean_size": 35.3, "mean_absolute_difference_in_changes_between_members_as_percent_of_their_mean_size": 2.4}, "r²SCAN-D4 against ωB97M-V": {"on_each_member's_sign": {"agree": 2, "disagree": 0}, "on_each_pair's_order": {"agree": 1, "disagree": 0}, "mean_difference": -3.05, "mean_absolute_difference_as_percent_of_the_mean_size": 32.6, "mean_absolute_difference_in_changes_between_members_as_percent_of_their_mean_size": 1.2}}}, {"quantity": "pKa, with no outer waters", "methods_and_checks": ["Single points in def2-TZVPD and SMD water, with any CCSD(T) in a local approximation (DLPNO) and near its basis limit, on B3LYP-D4's structures and vibrations of the lowest forms that a learned potential proposed, at 25 °C. Each species' form was chosen by ωB97M-V, allowing for outer waters, and so needn't be its lowest without them, or in another method. Against 184 pKa values of complexes and oxoacids that were measured, or follow from measured constants, ωB97M-V's values with no outer waters were 3.7 powers of ten off on average (61% of their mean size), with a mean error of −1.6. The other methods' average misses were: PBE0-D3(BJ) 3.7, r²SCAN-D4 3.6, LC-ωPBE-D3(BJ) 3.8, CCSD(T) 4.3 (on 98). Between like-charged cases that differ only in the ion or the ligand, the 1583 changes were off by 91% of their measured mean size, and 87% of the 1256 of a power of ten or more had the right sign. Within one oxidation state, the 564 changes were off by 118% of their measured mean size, and 85% of the 363 of a power of ten or more had the right sign. The check of ωB97M-V, whose marks were 2 powers of ten, 50% and 85%, was missed. "], "members": [{"member": "n = 1", "note": "[Ce(C₃H₂O₄)(H₂O)₈]⁺ ⇌ [Ce(C₃H₂O₄)(OH)(H₂O)₆] + H₂O + H⁺.", "ωB97M-V": 9.8, "PBE0-D3(BJ)": 11.4, "r²SCAN-D4": 10.5, "LC-ωPBE-D3(BJ)": 11.6}, {"member": "n = 2", "note": "[Ce(C₃H₂O₄)₂(H₂O)₄]⁻ ⇌ [Ce(C₃H₂O₄)₂(OH)(H₂O)₂]²⁻ + H₂O + H⁺.", "ωB97M-V": 12.0, "PBE0-D3(BJ)": 14.2, "r²SCAN-D4": 13.1, "LC-ωPBE-D3(BJ)": 14.2}], "agreement": {"margin": 0.5, "all methods": {"on_each_member's_sign": {"agree": 2, "disagree": 0}, "on_each_pair's_order": {"agree": 1, "disagree": 0}}, "PBE0-D3(BJ) against ωB97M-V": {"on_each_member's_sign": {"agree": 2, "disagree": 0}, "on_each_pair's_order": {"agree": 1, "disagree": 0}, "mean_difference": 1.9, "mean_absolute_difference_as_percent_of_the_mean_size": 17.4, "mean_absolute_difference_in_changes_between_members_as_percent_of_their_mean_size": 27.3}, "r²SCAN-D4 against ωB97M-V": {"on_each_member's_sign": {"agree": 2, "disagree": 0}, "on_each_pair's_order": {"agree": 1, "disagree": 0}, "mean_difference": 0.9, "mean_absolute_difference_as_percent_of_the_mean_size": 8.3, "mean_absolute_difference_in_changes_between_members_as_percent_of_their_mean_size": 18.2}, "LC-ωPBE-D3(BJ) against ωB97M-V": {"on_each_member's_sign": {"agree": 2, "disagree": 0}, "on_each_pair's_order": {"agree": 1, "disagree": 0}, "mean_difference": 2.0, "mean_absolute_difference_as_percent_of_the_mean_size": 18.3, "mean_absolute_difference_in_changes_between_members_as_percent_of_their_mean_size": 18.2}}}]}